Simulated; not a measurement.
{"formula": "BaSrMgSe3", "space_group": "Pnma", "property": "phonon spectrum", "method": {"name": "harmonic phonons by finite displacements in r²SCAN+rVV10", "program": "The DFT code for the forces and phonopy 4.13 for the interpolation, with our own scripts for the force constants and sums", "known_error": "In our tests of r²SCAN on insulators without moments, the highest optical frequency at Γ, without any longitudinal shift, was typically 1.3% from the measured one (91 crystals) and the entropy at 298 K 1.2% (62), with nine in ten within about 6 and 4%, but one soft polar mode was 30% too low."}, "notes": ["The force constants are from frozen waves at 8 distinct wavevectors, on a superlattice that is at least 8 Å across.", "The LO–TO splitting is from Born charges and ε∞ found by perturbation theory with r²SCAN.", "The optical frequencies at Γ are without the shift of the longitudinal modes.", "On a superlattice under 10 Å across the displacements may be off by 5% or more, since it has few of the long waves on which they rest.", "The sums over the modes are given whether or not the crystal survives to each temperature, and leave out anharmonicity and thermal expansion.", "An instability between the calculated wavevectors could be missed, as could a weak one to a uniform strain.", "The Debye temperature is that of a Debye spectrum with the same mean frequency, and can lie far from the usual one, which rests on the sound waves.", "The dispersion's lines are in the reciprocal axes of the conventional cell, and run from Γ up to the wave that doubles the primitive cell. A point with * is interpolated, which is least sure for the lowest branches, and can make a real mode imaginary. At ζ = 0 the longitudinal modes have their shift for that direction. On a superlattice under 10 Å across, a low mode with * can be off by half or more, as one was in our test of HfVGe.", "Wavevectors q are in the reciprocal axes of the conventional cell.", "The remaining notes are on the crystal's structure and ground state.", "The gap in r²SCAN+rVV10 is typically 20 to 30% too narrow, by our tests."], "structure": {"cell": {"a": 9.061, "b": 4.327, "c": 17.798}, "sites": [["Ba", "4c", 0.233, 0.25, 0.0419], ["Sr", "4c", 0.0765, 0.25, 0.7816], ["Mg", "4c", 0.125, 0.25, 0.3656], ["Se", "4c", 0.013, 0.25, 0.5996], ["Se", "4c", 0.1841, 0.25, 0.2265], ["Se", "4c", 0.3813, 0.25, 0.4208]], "relaxed_in": "r²SCAN+rVV10", "starting_structure": "a calculated one from the Open Quantum Materials Database"}, "values": {"has_imaginary_modes": false, "highest_frequency_cm-1": 332, "optical_frequencies_at_gamma_cm-1": [35, 37, 40, 45, 56, 57, 57, 63, 68, 70, 70, 72, 73, 74, 75, 84, 84, 86, 88, 89, 91, 96, 97, 99, 100, 101, 102, 105, 106, 108, 108, 110, 110, 111, 111, 115, 117, 118, 118, 119, 120, 121, 124, 128, 128, 129, 132, 135, 136, 141, 147, 149, 158, 174, 174, 175, 180, 274, 274, 275, 275, 293, 294, 294, 309, 312, 314, 321, 326], "highest_longitudinal_frequency_at_gamma_cm-1": 332, "frequencies_at_zone_boundary_cm-1": {"q = (0, 0, 1/2)": [20, 20, 22, 22, 36, 36, 51, 51, 57, 57, 57, 57, 70, 70, 76, 76, 81, 81, 83, 83, 87, 87, 90, 90, 96, 96, 99, 99, 105, 105, 106, 106, 108, 108, 109, 109, 112, 112, 115, 115, 119, 119, 120, 120, 126, 126, 129, 129, 133, 133, 138, 138, 145, 145, 161, 161, 175, 175, 178, 178, 274, 274, 275, 275, 293, 293, 306, 306, 316, 316, 326, 326], "q = (1/2, 0, 0)": [36, 36, 42, 42, 51, 51, 52, 52, 59, 59, 60, 60, 66, 66, 70, 70, 78, 78, 81, 81, 87, 87, 89, 89, 96, 96, 99, 99, 104, 104, 106, 106, 108, 108, 109, 109, 112, 112, 115, 115, 115, 115, 117, 117, 120, 120, 127, 127, 129, 129, 140, 140, 149, 149, 157, 157, 178, 178, 182, 182, 274, 274, 275, 275, 292, 292, 295, 295, 326, 326, 328, 328], "q = (1/2, 0, 1/2)": [36, 36, 41, 41, 48, 48, 51, 51, 61, 61, 65, 65, 68, 68, 69, 69, 78, 78, 78, 78, 83, 83, 90, 90, 96, 96, 102, 102, 103, 103, 107, 107, 108, 108, 108, 108, 113, 113, 114, 114, 115, 115, 117, 117, 121, 121, 126, 126, 130, 130, 138, 138, 152, 152, 156, 156, 179, 179, 182, 182, 274, 274, 275, 275, 292, 292, 295, 295, 326, 326, 328, 328], "q = (0, 1/2, 1/2)": [61, 61, 64, 64, 71, 71, 73, 73, 73, 73, 76, 76, 78, 78, 80, 80, 85, 85, 89, 89, 90, 90, 93, 93, 95, 95, 105, 105, 110, 110, 110, 110, 114, 114, 118, 118, 120, 120, 123, 123, 123, 123, 128, 128, 131, 131, 132, 132, 138, 138, 141, 141, 144, 144, 145, 145, 184, 184, 184, 184, 286, 286, 290, 290, 291, 291, 295, 295, 298, 298, 300, 300], "q = (1/2, 1/2, 0)": [61, 61, 61, 61, 68, 68, 68, 68, 77, 77, 77, 77, 81, 81, 81, 81, 84, 84, 84, 84, 94, 94, 94, 94, 98, 98, 98, 98, 111, 111, 111, 111, 118, 118, 118, 118, 122, 122, 122, 122, 125, 125, 125, 125, 133, 133, 133, 133, 139, 139, 139, 139, 143, 143, 143, 143, 184, 184, 184, 184, 287, 287, 287, 287, 292, 292, 292, 292, 300, 300, 300, 300], "q = (1/2, 1/2, 1/2)": [62, 62, 62, 62, 68, 68, 68, 68, 76, 76, 76, 76, 81, 81, 81, 81, 86, 86, 86, 86, 93, 93, 93, 93, 98, 98, 98, 98, 111, 111, 111, 111, 119, 119, 119, 119, 122, 122, 122, 122, 125, 125, 125, 125, 132, 132, 132, 132, 139, 139, 139, 139, 142, 142, 142, 142, 184, 184, 184, 184, 287, 287, 287, 287, 292, 292, 292, 292, 300, 300, 300, 300], "q = (0, 1/2, 0)": [62, 62, 66, 66, 66, 66, 73, 73, 73, 73, 78, 78, 79, 79, 81, 81, 84, 84, 88, 88, 91, 91, 94, 94, 94, 94, 104, 104, 106, 106, 113, 113, 115, 115, 117, 117, 121, 121, 122, 122, 123, 123, 129, 129, 131, 131, 132, 132, 138, 138, 139, 139, 145, 145, 146, 146, 184, 184, 184, 184, 287, 287, 287, 287, 293, 293, 294, 294, 298, 298, 300, 300]}, "dispersion_cm-1": {"(ζ, 0, 0)": {"ζ = 0": [0, 0, 0, 35, 37, 40, 45, 56, 57, 57, 63, 68, 70, 70, 72, 73, 74, 75, 84, 84, 86, 88, 89, 91, 96, 98, 99, 100, 101, 102, 105, 106, 108, 110, 110, 111, 111, 111, 115, 117, 118, 118, 120, 121, 124, 124, 128, 129, 132, 135, 136, 141, 147, 149, 152, 170, 173, 173, 175, 181, 274, 274, 275, 275, 293, 294, 295, 309, 314, 321, 326, 332], "ζ = 1/4*": [21, 22, 35, 37, 45, 45, 46, 54, 55, 59, 60, 65, 66, 72, 74, 75, 76, 78, 78, 79, 85, 87, 92, 95, 97, 98, 98, 99, 102, 104, 104, 105, 106, 107, 110, 111, 112, 112, 115, 116, 117, 117, 119, 119, 119, 122, 124, 130, 131, 133, 139, 141, 149, 151, 151, 164, 175, 177, 178, 182, 274, 274, 275, 275, 292, 294, 294, 300, 321, 324, 327, 331], "ζ = 1/2": [36, 36, 42, 42, 51, 51, 52, 52, 59, 59, 60, 60, 66, 66, 70, 70, 78, 78, 81, 81, 87, 87, 89, 89, 96, 96, 99, 99, 104, 104, 106, 106, 108, 108, 109, 109, 112, 112, 115, 115, 115, 115, 117, 117, 120, 120, 127, 127, 129, 129, 140, 140, 149, 149, 157, 157, 178, 178, 182, 182, 274, 274, 275, 275, 292, 292, 295, 295, 326, 326, 328, 328]}, "(0, ζ, 0)": {"ζ = 0": [0, 0, 0, 35, 37, 40, 45, 56, 57, 57, 63, 68, 70, 70, 72, 73, 74, 75, 84, 84, 86, 88, 89, 91, 96, 97, 99, 100, 101, 102, 105, 106, 108, 108, 110, 110, 111, 111, 115, 117, 118, 119, 120, 121, 124, 128, 128, 129, 132, 135, 136, 141, 147, 149, 157, 158, 173, 173, 175, 180, 274, 275, 275, 293, 294, 295, 302, 309, 312, 314, 321, 326], "ζ = 1/4*": [41, 47, 52, 54, 54, 63, 69, 70, 70, 72, 72, 73, 76, 77, 78, 79, 81, 81, 82, 85, 85, 87, 90, 91, 95, 98, 99, 99, 106, 107, 107, 110, 114, 114, 115, 118, 118, 119, 120, 121, 125, 125, 125, 127, 128, 128, 128, 129, 133, 133, 134, 139, 145, 146, 150, 154, 171, 173, 175, 176, 280, 283, 286, 292, 293, 296, 297, 303, 304, 305, 308, 311], "ζ = 1/2": [62, 62, 66, 66, 66, 66, 73, 73, 73, 73, 78, 78, 79, 79, 81, 81, 84, 84, 88, 88, 91, 91, 94, 94, 94, 94, 104, 104, 106, 106, 113, 113, 115, 115, 117, 117, 121, 121, 122, 122, 123, 123, 129, 129, 131, 131, 132, 132, 138, 138, 139, 139, 145, 145, 146, 146, 184, 184, 184, 184, 287, 287, 287, 287, 293, 293, 294, 294, 298, 298, 300, 300]}, "(0, 0, ζ)": {"ζ = 0": [0, 0, 0, 35, 37, 40, 45, 56, 57, 57, 63, 68, 70, 70, 72, 73, 74, 79, 84, 84, 86, 88, 89, 91, 96, 97, 99, 100, 101, 102, 105, 106, 108, 108, 110, 111, 111, 115, 115, 118, 118, 118, 119, 120, 121, 128, 128, 129, 132, 135, 136, 141, 144, 147, 158, 165, 174, 174, 175, 180, 274, 274, 275, 275, 293, 294, 305, 309, 312, 321, 323, 326], "ζ = 1/4*": [10, 11, 18, 29, 31, 45, 50, 53, 55, 57, 57, 64, 69, 70, 74, 75, 79, 80, 83, 84, 87, 88, 89, 91, 93, 99, 99, 100, 101, 103, 106, 106, 108, 108, 108, 110, 113, 114, 114, 116, 119, 119, 120, 121, 122, 128, 128, 130, 130, 134, 137, 140, 144, 146, 159, 164, 174, 175, 175, 180, 274, 274, 275, 275, 293, 294, 305, 307, 314, 319, 324, 326], "ζ = 1/2": [20, 20, 22, 22, 36, 36, 51, 51, 57, 57, 57, 57, 70, 70, 76, 76, 81, 81, 83, 83, 87, 87, 90, 90, 96, 96, 99, 99, 105, 105, 106, 106, 108, 108, 109, 109, 112, 112, 115, 115, 119, 119, 120, 120, 126, 126, 129, 129, 133, 133, 138, 138, 145, 145, 161, 161, 175, 175, 178, 178, 274, 274, 275, 275, 293, 293, 306, 306, 316, 316, 326, 326]}}, "density_of_states": {"bin_width_cm-1": 20, "percent_of_modes": [0, 1, 5, 15, 15, 17, 18, 6, 4, 2, 0, 0, 0, 2, 10, 4, 1]}, "mean_frequency_cm-1": 137, "mean_frequency_by_element_cm-1": {"Ba": 88, "Sr": 102, "Mg": 265, "Se": 123}, "debye_temperature_of_the_mean_frequency_K": 263, "widest_gap_cm-1": 90, "branch_groups": [{"branches": 60, "range_cm-1": [0, 184], "kinetic_energy_percent": {"Se": 57, "Ba": 20, "Sr": 20}}, {"branches": 12, "range_cm-1": [274, 332], "kinetic_energy_percent": {"Mg": 84, "Se": 15}}], "zero_point_energy_meV_per_atom": 25.5, "vibrational_free_energy_meV_per_atom": {"50 K": 25, "100 K": 19, "200 K": -5, "298 K": -41, "600 K": -194, "1000 K": -456}, "vibrational_entropy_J_per_K_mol_atoms": {"50 K": 5.6, "100 K": 15.7, "200 K": 30.1, "298 K": 39.4, "600 K": 56.4, "1000 K": 69.0}, "isochoric_heat_capacity_J_per_K_mol_atoms": {"50 K": 10.6, "100 K": 18.1, "200 K": 22.6, "298 K": 23.8, "600 K": 24.7, "1000 K": 24.8}, "isochoric_specific_heat_at_298_K_J_per_g_K": 0.294, "mean_on_site_force_constant_N_per_m": {"Ba": 71, "Sr": 58, "Mg": 108, "Se": 83}, "rms_displacement_along_one_axis_at_298_K_Å": {"Ba": 0.103, "Sr": 0.108, "Mg": 0.103, "Se": 0.105}, "rms_displacement_along_one_axis_at_0_K_Å": {"Ba": 0.04, "Sr": 0.046, "Mg": 0.057, "Se": 0.046}, "rms_displacement_by_axis_at_298_K_Å": {"Ba": {"a": 0.103, "b": 0.102, "c": 0.105}, "Sr": {"a": 0.108, "b": 0.101, "c": 0.115}, "Mg": {"a": 0.101, "b": 0.102, "c": 0.106}, "Se": {"a": 0.102, "b": 0.106, "c": 0.106}}}, "ground_state": {"method": "r²SCAN+rVV10", "program": "dft", "energy_above_hull_meV_per_atom": 30, "magnetic_order": "none"}, "notes_on_the_results": {"notes": ["The zone's boundary is listed only where a wave doubles the cell. The softest mode there has 48% of its kinetic energy on Se, 30% on Ba and 17% on Sr, and moves the atoms mostly along b."]}, "run_times": {"this_property": ["r²SCAN+rVV10 single point, 98 runs: from 26 s (24 atoms, 48 k-points) to 2.9 min (48 atoms, 24 k-points) on 16 vCPUs, summing to 2.4 h.", "r²SCAN DFPT permittivity and Born charges with their ground state (24 atoms, 30 k-points, further k-points of its own for the field's response): 96 s on 16 vCPUs (Intel Xeon).", "phonopy, phonon spectrum and thermal properties from given force constants (24 atoms): 5 s on 4 vCPUs (AMD EPYC).", "phonopy, phonon density of states from given force constants (24 atoms): 2 s on 4 vCPUs (AMD EPYC).", "phonopy, phonon dispersion from given force constants (24 atoms): 3 s on 4 vCPUs (AMD EPYC).", "Together these used 38 vCPU-hours."]}}